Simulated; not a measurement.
{"material": "P-6m2 MoP(10-10) on Pm-3m YbIn(110)", "family": "joints between two conductors", "design": {"substrate": "YbIn", "film": "MoP", "fit": 1}, "method": "One abrupt interface between two stoichiometric slabs in vacuum, at 0 K, with the film strained to the substrate. Indices are on the axes of each space group's standard setting. Each crystal was relaxed beforehand in r²SCAN+rVV10 in VASP. The learned potential PET-MAD ranked its faces and endings, and with D3 chose the arrangement, and but for magnetic metals and some other magnets set the film's thinning and inner displacements and each slab's far face, which DFT holds as they are. r²SCAN+rVV10 in our DFT code (PAW, 480 eV, dipole correction) relaxed up to 6 Å on each side of the interface, and the same atoms of each slab alone, for up to three pairs of endings. The values are those of the pair with the highest work of separation less the cost of its two cuts, which is the potential's less what the bare slabs gain in DFT.", "check_against_measurements": {"summary": "The works were compared with published values for 30 pairs. The 6 pairs of solid elements, whose values rest on estimated surface energies, were 0.27 J/m² off (root mean square), but the 24 of a metal on a carbide, nitride or boride, mostly measured as liquid drops and then raised by 28% (the median by which the solid metals' calculated surface energies exceed their liquids' measured surface tensions), were 1.3 J/m² too high on average, and their differences hardly beat predicting none (1.15 against 1.26 J/m²). The work functions of 41 faces, nearly all of elements, were 0.31 eV off, and 0.11 eV too low on average. Works between other compounds, and the distance, are unchecked. About a fifth of the library was added after this comparison: most of its magnets, ordered alloys and semimetals, every crystal of over 24 atoms, and those with Pr, Nd or a noble gas.", "properties": {"work of separation": {"bar": "missed, with an error in a change of 1.18 J/m², against a bar of 0.45 and 1.44 for predicting no change", "least_change_taken_as_resolved": "1.45 J/m²"}, "contact potential": {"bar": "missed, with an error in a change of 0.41 eV, against a bar of 0.30 and 0.82 for predicting no change", "least_change_taken_as_resolved": "0.45 eV"}}}, "warnings": ["Nothing tests how far the two crystals would react in time, or whether this interface could be grown. Other faces, endings or oxygen contents can give very different values."], "substrate": {"formula": "YbIn", "space_group": "Pm-3m", "lattice_lengths_A": [3.741, 3.741, 3.741], "face": "(110)", "cells_in_the_ending": 1, "outer_planes_before_relaxing": "YbIn, YbIn at 2.6 Å", "on_the_relaxed_bare_face": "each element's outermost atom lies at a depth of 0.0 Å for Yb and 0.1 Å for In", "bare_work_function_eV": 3.67}, "film": {"formula": "MoP", "space_group": "P-6m2", "lattice_lengths_A": [3.229, 3.229, 3.18], "face": "(10-10)", "cells_in_the_ending": 1, "outer_planes_before_relaxing": "P, Mo at 0.9 Å, P at 2.8 Å", "on_the_relaxed_bare_face": "each element's outermost atom lies at a depth of 0.0 Å for P and 1.1 Å for Mo", "note": "The lattice lengths are the unstrained crystal's, and the bare levels the strained film's.", "bare_work_function_eV": 5.39}, "fit": "6 cells of MoP(10-10) on 3 of YbIn(110), with [1-210] along [1-11], in 59.4 Å² and 90 atoms; the film is strained by +0.3% and −4.0% in the plane and +1.7% along its normal", "values": {"work_of_separation_J_per_m2": 2.51, "shortest_distance_across_A": 2.73, "contact_potential_eV": 1.73}, "standard_errors": {}, "definitions": {"work_of_separation_J_per_m2": "The energy to part the interface into two relaxed slabs, with the film still strained.", "shortest_distance_across_A": "The shortest distance between an atom of the substrate and one of the film.", "contact_potential_eV": "The film's work function less the substrate's, on the bare faces that join."}, "search": ["the learned potential PET-MAD, with D3's dispersion, relaxed 32 placings, and has a work of separation of 2.52 J/m² for this one", "YbIn ends, before relaxing and in one cell of its face, in YbIn, YbIn at 2.6 Å", "MoP ends, before relaxing and in one cell of its face, in P, Mo at 0.9 Å, P at 2.8 Å", "the potential has no spin, and was given Ca in place of Yb"], "other_endings": [], "bonding": "shortest distance across 2.73 Å (P–Yb, the film's atom first); contacts within 1.17 times their covalent radii and 0.7 Å of both atoms' shortest: P–Yb 16.8 per nm² at 2.73–3.17 Å, P–In 6.7 per nm² at 2.76–2.84 Å, Mo–Yb 3.4 per nm² at 3.10–3.11 Å, Mo–In 3.4 per nm² at 3.17–3.20 Å", "structure": {"cell_A": [[3.741, 5.29, 0.0], [-7.482, 5.29, 0.0], [0.0, 0.0, 40.32]], "symbols": "Yb In Yb In Yb In Yb In Yb In Yb In Yb In Yb In Yb In Yb In Yb In Yb In Yb In Yb In Yb In Mo P Mo P Mo P Mo P Mo P Mo P Mo P Mo P Mo P Mo P Mo P Mo P Mo P Mo P Mo P Mo P Mo P Mo P Mo P Mo P Mo P Mo P Mo P Mo P Mo P Mo P Mo P Mo P Mo P Mo P", "substrate_atoms": 30, "positions_from_the_learned_potential_A": [[-3.74, 5.3, 7.44], [-1.87, 7.94, 7.81], [-3.74, 7.94, 10.49], [-1.87, 5.29, 10.18], [-3.74, 5.29, 13.12], [-1.87, 7.94, 13.12], [-3.74, 7.98, 15.84], [-1.84, 5.32, 15.72], [-3.75, 5.31, 18.35], [-1.89, 7.95, 18.47], [-0.0, 0.01, 7.44], [1.87, 2.65, 7.81], [-0.0, 2.65, 10.49], [-5.61, 5.29, 10.18], [0.0, 0.0, 13.12], [1.87, 2.65, 13.12], [-0.01, 2.67, 15.88], [-5.63, 5.33, 15.71], [0.12, 0.18, 18.58], [-5.37, 8.07, 18.61], [-0.0, 5.3, 7.44], [-1.87, 2.65, 7.81], [-3.74, 2.65, 10.49], [1.87, 5.29, 10.18], [0.0, 5.29, 13.12], [-1.87, 2.65, 13.12], [-3.73, 2.67, 15.86], [1.86, 5.31, 15.83], [-0.13, 5.14, 18.6], [-2.11, 2.56, 18.64], [-2.14, 2.28, 32.88], [-0.58, 7.13, 32.13], [0.66, 6.25, 30.22], [-1.52, 5.81, 29.26], [-2.14, 2.28, 27.38], [-0.58, 7.13, 26.42], [0.66, 6.25, 24.55], [-1.53, 5.82, 23.59], [-0.26, 4.92, 21.76], [-0.57, 7.11, 20.71], [-0.27, 4.93, 32.88], [-2.46, 4.49, 32.13], [-1.21, 3.61, 30.22], [-3.39, 3.17, 29.26], [-0.27, 4.93, 27.38], [-2.45, 4.49, 26.42], [-1.21, 3.61, 24.55], [-3.4, 3.16, 23.59], [-2.14, 2.28, 21.75], [-2.39, 4.47, 20.66], [-4.64, 4.05, 32.88], [-3.08, 8.9, 32.13], [-1.83, 8.02, 30.22], [-4.01, 7.58, 29.26], [-4.64, 4.05, 27.38], [-3.08, 8.9, 26.42], [-1.83, 8.01, 24.55], [-4.01, 7.57, 23.58], [-2.78, 6.67, 21.72], [-3.07, 8.91, 20.71], [-2.77, 6.69, 32.88], [-4.95, 6.25, 32.13], [-3.7, 5.37, 30.22], [-5.88, 4.93, 29.26], [-2.77, 6.69, 27.38], [-4.95, 6.25, 26.42], [-3.7, 5.37, 24.54], [-5.88, 4.92, 23.59], [-4.62, 4.05, 21.72], [-5.02, 6.26, 20.66], [0.35, 0.52, 32.88], [1.91, 5.37, 32.13], [3.16, 4.49, 30.22], [0.97, 4.05, 29.26], [0.35, 0.52, 27.38], [1.91, 5.37, 26.42], [3.16, 4.48, 24.55], [0.98, 4.04, 23.61], [2.22, 3.17, 21.73], [1.9, 5.37, 20.66], [2.22, 3.16, 32.88], [0.04, 2.72, 32.13], [1.29, 1.84, 30.22], [-0.9, 1.4, 29.26], [2.22, 3.17, 27.38], [0.04, 2.73, 26.42], [1.29, 1.84, 24.55], [-0.9, 1.4, 23.61], [0.33, 0.51, 21.76], [0.04, 2.72, 20.64]], "relaxed_positions_A": [[-3.74, 5.3, 7.44], [-1.87, 7.94, 7.81], [-3.74, 7.94, 10.49], [-1.87, 5.29, 10.18], [-3.74, 5.29, 13.12], [-1.87, 7.94, 13.12], [-3.75, 7.96, 15.76], [-1.82, 5.32, 15.75], [-3.73, 5.33, 18.32], [-1.87, 7.97, 18.35], [-0.0, 0.01, 7.44], [1.87, 2.65, 7.81], [-0.0, 2.65, 10.49], [-5.61, 5.29, 10.18], [0.0, 0.0, 13.12], [1.87, 2.65, 13.12], [-0.0, 2.67, 15.84], [-5.66, 5.32, 15.75], [0.13, 0.2, 18.6], [-5.34, 8.11, 18.48], [-0.0, 5.3, 7.44], [-1.87, 2.65, 7.81], [-3.74, 2.65, 10.49], [1.87, 5.29, 10.18], [0.0, 5.29, 13.12], [-1.87, 2.65, 13.12], [-3.72, 2.68, 15.76], [1.87, 5.32, 15.85], [-0.12, 5.16, 18.61], [-2.13, 2.55, 18.5], [-2.15, 2.27, 32.83], [-0.59, 7.12, 32.08], [0.66, 6.24, 30.17], [-1.53, 5.8, 29.21], [-2.15, 2.27, 27.33], [-0.59, 7.12, 26.38], [0.66, 6.25, 24.49], [-1.53, 5.81, 23.53], [-0.27, 4.9, 21.69], [-0.56, 7.08, 20.63], [-0.28, 4.92, 32.83], [-2.46, 4.48, 32.08], [-1.21, 3.6, 30.17], [-3.4, 3.16, 29.21], [-0.28, 4.92, 27.33], [-2.46, 4.48, 26.38], [-1.22, 3.59, 24.49], [-3.4, 3.16, 23.52], [-2.14, 2.28, 21.66], [-2.42, 4.47, 20.56], [-4.64, 4.03, 32.83], [-3.08, 8.89, 32.08], [-1.84, 8.0, 30.17], [-4.02, 7.56, 29.21], [-4.64, 4.04, 27.33], [-3.08, 8.89, 26.38], [-1.84, 8.0, 24.49], [-4.01, 7.56, 23.51], [-2.79, 6.67, 21.64], [-3.1, 8.93, 20.63], [-2.77, 6.68, 32.83], [-4.96, 6.24, 32.08], [-3.71, 5.36, 30.17], [-5.89, 4.92, 29.21], [-2.77, 6.68, 27.33], [-4.95, 6.24, 26.38], [-3.71, 5.36, 24.48], [-5.88, 4.91, 23.53], [-4.62, 4.05, 21.64], [-5.0, 6.24, 20.56], [0.34, 0.51, 32.83], [1.9, 5.36, 32.08], [3.15, 4.48, 30.17], [0.97, 4.04, 29.21], [0.35, 0.51, 27.33], [1.91, 5.36, 26.38], [3.15, 4.47, 24.49], [0.97, 4.03, 23.55], [2.21, 3.15, 21.66], [1.9, 5.36, 20.58], [2.21, 3.15, 32.83], [0.03, 2.71, 32.08], [1.28, 1.83, 30.17], [-0.9, 1.39, 29.21], [2.22, 3.16, 27.33], [0.04, 2.71, 26.38], [1.29, 1.84, 24.49], [-0.9, 1.39, 23.55], [0.33, 0.53, 21.69], [0.03, 2.71, 20.53]], "largest_force_eV_per_A": 0.025}, "run_times": ["structure search with the learned potential PET-MAD and D3 (90 atoms): 113 s on 16 vCPUs (AMD EPYC).", "r²SCAN+rVV10 relaxation of a slab in our DFT code, 2 runs (30 to 90 atoms): 291 to 1,283 s each on 16 vCPUs (AMD EPYC).", "r²SCAN+rVV10 single point of a slab in our DFT code, 2 runs (30 to 90 atoms): 231 to 1,226 s each on 16 vCPUs (AMD EPYC).", "r²SCAN+rVV10 relaxation of a slab in our DFT code (60 atoms): 118 s on 16 vCPUs (AMD EPYC).", "r²SCAN+rVV10 single point of a slab in our DFT code (60 atoms): 65 s on 16 vCPUs (AMD EPYC)."]}